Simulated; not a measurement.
{"subject": "Segregation of Ti in place of Ir to the Σ5 (310)[001] symmetric tilt boundary of IrAl (CsCl type)", "series": ["Guests in place of Ir at the Σ5 (310)[001] symmetric tilt boundary of IrAl (CsCl type), in which the guest changes", "Ti in place of Ir at the grain boundaries of IrAl (CsCl type), in which the boundary changes"], "method": "Plane-wave PAW r²SCAN, at a cutoff of 570 eV, with no spin–orbit coupling, zero-point energy or entropy. The periodic cell has 156 sites and one guest for every 0.85 nm² of the boundary, 9.0 Å from its images. Its size is fixed, and its second boundary, whose atoms are held, is 12.8 Å away. The learned potential PET-MAD proposed forms at the boundary from 31 starts. r²SCAN relaxed 4 of those forms, mostly the likeliest to be lowest. The perfect crystal, in a cell of 128 sites, was searched likewise. Throughout, the perfect crystal included, the guest replaces one Ir atom. It may prefer another sort of site, which isn't compared here. A guest beside a vacancy wasn't tried, and a large one may lie lower there. Relaxations ran to 0.015 eV/Å, looser than the program's default, on 4 k-points with a Gaussian smearing of 0.25 eV. Each energy is a single point on 26 k-points, at a smearing of 0.15 eV, with a search for lower electronic states, extrapolated to no smearing. In those the program solves a few k-points and interpolates to the rest, which isn't its default, and the search's trials take a coarser mesh. The other cells' meshes are about as dense. The other methods are such single points on r²SCAN's lowest structures, scaled to their own volume of IrAl: PBEsol (330 eV, lengths × 0.9984) and RPBE (330 eV, lengths × 1.0128). Neighbours are an element's atoms up to 1.25 times as far as its nearest. A segregation energy is a form's energy less that of the guest's lowest form in the perfect crystal, so a negative one means that the boundary binds it. Whether the guest would dissolve or precipitate isn't tested.", "known_errors": "In our tests on 6 cases in conducting compounds, twice the area moved the lowest segregation energy by 0.03 eV on average (3% of the mean size, and at most 0.05 eV), and the change in the work of separation by 0.02 eV on average (2% of the mean size, and at most 0.03 eV). Harder searches on other potentials found a form over 0.05 eV lower, in the bulk or at the boundary, in 1 of 20 random cases, and on the faces in 1 of 20. The wider cells were of NiAl, RuAl and TiN, the searches were in those, ZrN and TaN, and neither had a silicide or an antisite. Perfect IrAl is barely stable against vacancies, and in r²SCAN slightly unstable. ", "lab_check": "Too few measurements could be compared to pass or fail our segregation energies in conducting compounds. Against the only one, a loosely measured free energy in NiAl, r²SCAN bound the guest too strongly, by 438% of the measured size.", "clean_boundary": {"method": "r²SCAN", "crystal": "CsCl type", "sigma": 5, "disorientation_deg": 36.87, "energy_J_m2": 1.369, "excess_volume_A": 0.5, "work_of_separation_J_m2": 3.67, "roomiest_hole_radius_A": 2.25, "roomiest_hole_radius_in_the_bulk_A": 1.67, "repeat_in_coincidence_cells": 1, "found_by": "A search of 1,011 trials on interatomic potentials, ranked by the learned PET-MAD, varied the grains' slide, the boundary's number of atoms and its repeat, at the crystal's composition. r²SCAN relaxed the lowest candidates, and this is the lowest of those that ended soundly, or the simplest that ties with it."}, "in_the_perfect_crystal": [{"form": "in place of Ir", "r²SCAN": {"site_without_the_guest": {"neighbours": "8 Al at a mean 2.59 Å and 6 Ir at a mean 2.99 Å", "Voronoi_volume_A3": 13.4}, "guest_to_neighbours_A": {"Al": [2.62, 2.62, 2.62, 2.62, 2.62, 2.62, 2.62, 2.62], "Ir": [3.0, 3.0, 3.0, 3.0, 3.0, 3.0]}, "guest_Voronoi_volume_A3": 13.7, "largest_move_of_the_host_A": 0.03, "guest_Bader_charge_e": 0.8, "guest_Hirshfeld_moment_muB": 1.53}, "PBEsol": {"guest_Hirshfeld_moment_muB": 1.29}, "RPBE": {"guest_Hirshfeld_moment_muB": 1.36}}], "at_the_boundary": [{"form": "in place of Ir, on the plane (the roomiest site)", "such_places_per_nm2": 3.53, "r²SCAN": {"site_without_the_guest": {"neighbours": "8 Al at a mean 2.67 Å and 6 Ir at a mean 3.16 Å", "Voronoi_volume_A3": 15.3}, "guest_off_that_site_A": 0.48, "guest_to_neighbours_A": {"Al": [2.71, 2.71, 2.71, 2.71, 2.95, 2.95, 2.95, 2.95], "Ir": [2.79, 2.79, 3.0, 3.0, 3.34, 3.35]}, "guest_Voronoi_volume_A3": 16.5, "largest_move_of_the_host_A": 0.17, "guest_Bader_charge_e": 1.2, "guest_Hirshfeld_moment_muB": 0.78, "segregation_energy_eV": -1.32}, "PBEsol": {"guest_Hirshfeld_moment_muB": 0.0}, "RPBE": {"guest_Hirshfeld_moment_muB": 0.4}}, {"form": "in place of Ir, 1.3 Å from the plane", "such_places_per_nm2": 7.06, "r²SCAN": {"site_without_the_guest": {"neighbours": "6 Al at a mean 2.58 Å and 5 Ir at a mean 2.88 Å", "Voronoi_volume_A3": 14.6}, "guest_to_neighbours_A": {"Ir": [2.33, 2.88, 2.9], "Al": [2.72, 2.72, 2.76, 2.77, 2.82, 2.82]}, "guest_Voronoi_volume_A3": 16.0, "largest_move_of_the_host_A": 0.18, "guest_Bader_charge_e": 1.36, "guest_Hirshfeld_moment_muB": 0.0, "segregation_energy_eV": -0.98}}, {"form": "in place of Ir, 2.1 Å from the plane", "such_places_per_nm2": 7.06, "r²SCAN": {"site_without_the_guest": {"neighbours": "8 Al at a mean 2.62 Å and 5 Ir at a mean 2.99 Å", "Voronoi_volume_A3": 14.1}, "guest_to_neighbours_A": {"Ir": [2.5, 2.95, 2.96], "Al": [2.72, 2.72, 2.76, 2.76, 2.78, 2.78, 2.79, 2.8]}, "guest_Voronoi_volume_A3": 15.7, "largest_move_of_the_host_A": 0.24, "guest_Bader_charge_e": 1.19, "guest_Hirshfeld_moment_muB": 0.59, "segregation_energy_eV": -0.24}}, {"form": "in place of Ir, 3.1 Å from the plane (the tightest site)", "such_places_per_nm2": 7.06, "r²SCAN": {"site_without_the_guest": {"neighbours": "8 Al at a mean 2.60 Å and 6 Ir at a mean 3.02 Å", "Voronoi_volume_A3": 13.6}, "guest_to_neighbours_A": {"Ir": [2.59, 2.97, 2.97, 3.02, 3.18, 3.18], "Al": [2.61, 2.61, 2.65, 2.65, 2.7, 2.7, 2.78, 2.78]}, "guest_Voronoi_volume_A3": 14.3, "largest_move_of_the_host_A": 0.19, "guest_Bader_charge_e": 1.12, "guest_Hirshfeld_moment_muB": 0.72, "segregation_energy_eV": 0.1}}], "lowest_form": {"segregation_energy_eV": {"r²SCAN": -1.32, "PBEsol": -1.42, "RPBE": -1.33}, "agreement": "The methods agree on the sign. In r²SCAN, PBEsol and RPBE the boundary binds the guest. They span 0.10 eV, or 7% of the largest."}, "cohesion": {"method": "The cell is parted at the weakest cut that was found for the clean boundary (others may be as weak) by 13 Å of vacuum, with a dipole correction, and relaxed. The change in the work of separation is the guest's energy on the faces less that in its lowest form at the boundary (Rice and Wang's measure), so a positive one strengthens it and a negative one embrittles it. This is ideal brittle parting, with no plasticity, and it matters only as far as the guest gathers there. r²SCAN relaxed 3 of the potential's forms on the faces.", "lab_check": "Too few measurements could be compared to pass or fail our changes to cohesion in conducting compounds. r²SCAN had the right sign for 0 of 2 guests that mechanical tests find to strengthen NiAl's boundaries, or for 2 of 2 with the guest left where the cut finds it. No other compound was checked.", "with_the_guest_in_its_lowest_form_on_or_just_under_either_face": {"form": "0.8 Å beneath the outermost plane of a face that ends in Al, though open to the vacuum, with one Ir site left empty on the other face", "r²SCAN": {"site_without_the_guest": {"neighbours": "6 Al at a mean 2.53 Å and 4 Ir at a mean 2.97 Å"}, "guest_to_neighbours_A": {"Ir": [2.48, 2.49, 2.51, 2.51], "Al": [2.94, 2.98, 3.12]}, "largest_move_of_the_host_A": 0.15, "guest_Bader_charge_e": 1.45, "guest_Hirshfeld_moment_muB": 0.0, "change_in_work_function_eV": -0.52, "segregation_energy_eV": -2.06}, "PBEsol": {"guest_Hirshfeld_moment_muB": 0.0}, "RPBE": {"guest_Hirshfeld_moment_muB": 0.0}, "change_in_work_of_separation_eV_per_guest": {"r²SCAN": -0.73, "PBEsol": -0.79, "RPBE": -0.59}, "at_this_coverage": {"r²SCAN": {"J_m2": -0.14, "percent_of_the_clean_work": -3.7}}, "agreement": "The methods agree on the sign. In r²SCAN, PBEsol and RPBE it lowers the work of separation of the boundary. They span 0.20 eV, or 25% of the largest."}, "with_the_guest_left_where_that_cut_finds_it": "the same form"}, "structure": {"about": "The lowest form at the boundary, relaxed in r²SCAN, in Å, from the guest outwards. The boundary is normal to z.", "cell": [[8.981, 0.0, 0.0], [0.0, 9.467, 0.0], [0.0, 0.0, 25.613]], "atoms": "Ti 0.00 0.00 0.00; Al 1.56 0.63 -2.12; Al 1.56 0.63 2.12; Al -1.56 0.63 -2.12; Al -1.56 0.63 2.12; Ir 0.00 2.45 -1.33; Ir 0.00 2.45 1.33; Al 1.49 -2.19 1.30; Al 1.49 -2.19 -1.30; Al -1.49 -2.19 1.30; Al -1.49 -2.19 -1.30; Ir -2.96 -0.47 0.00; Ir 2.96 -0.47 0.00; Ir 0.00 -1.24 3.10; Ir 0.00 -1.25 -3.10; Ir 2.99 2.55 -1.29; Ir -2.99 2.55 -1.29; Ir 2.99 2.55 1.29; Ir -2.99 2.56 1.29; Ir 0.00 1.53 -4.10; Ir 0.00 1.54 4.10; Ir 3.01 -1.27 3.12; Ir 3.01 -1.27 -3.11; Ir -3.01 -1.27 3.12; Ir -3.01 -1.27 -3.12; Al 1.43 4.35 0.00; Al -1.43 4.35 0.00; Ir 0.00 -4.10 2.07; Ir 0.00 -4.11 -2.07; Al 1.48 3.44 -3.08; Al -1.48 3.44 -3.08; Al 1.48 3.45 3.08; Al -1.48 3.45 3.08; Al 4.49 0.62 1.94; Al 4.49 0.61 -1.94; Al 4.49 -2.20 1.30; Al 4.49 -2.21 -1.30; Al 1.49 -0.36 -5.01; Al 1.49 -0.36 5.01; Al -1.49 -0.36 -5.01; Al -1.49 -0.36 5.01; Ir 3.00 1.52 -4.08; Ir 3.00 1.52 4.08; Ir -3.00 1.52 -4.08; Ir -3.00 1.52 4.08; Al 1.48 -3.22 4.00; Al -1.49 -3.22 4.00; Al 1.48 -3.22 -4.00; Al -1.49 -3.22 -4.00; Ir 2.99 -4.12 2.09; Ir -3.00 -4.12 2.09; Ir 2.99 -4.13 -2.09; Ir -3.00 -4.13 -2.09; Al 4.49 4.41 0.00; Ir 0.00 -2.27 5.92; Ir 0.00 -2.28 -5.92; Al 4.49 3.43 -3.08; Al 4.49 3.43 3.08; Al 1.50 2.45 -5.94; Al -1.50 2.45 -5.94; Al 1.50 2.46 5.94; Al -1.50 2.46 5.94; Ir 0.00 4.37 -5.00; Ir 0.00 4.37 5.01; Al 4.49 -0.36 -5.00; Al 4.49 -0.35 5.00; Al 4.49 -3.24 4.00; Al 4.49 -3.24 -4.00; Ir 0.00 0.55 6.92; Ir 0.00 0.55 -6.92; Ir 2.99 -2.27 5.92; Ir 2.99 -2.28 -5.92; Ir -3.00 -2.27 5.92; Ir -3.00 -2.28 -5.92; Ir 2.99 4.36 -5.00; Ir -2.99 4.36 -5.00; Ir 2.99 4.36 5.00; Ir -2.99 4.36 5.00; Ir 2.99 0.55 -6.92; Ir 2.99 0.55 6.92; Ir -3.00 0.55 -6.92; Ir -3.00 0.55 6.92; Al 4.49 2.46 -5.94; Al 4.49 2.46 5.94; Al 1.49 -1.37 7.83; Al 1.49 -1.37 -7.83; Al -1.50 -1.37 7.83; Al -1.50 -1.37 -7.83; Al 1.49 -4.17 6.90; Al 1.49 -4.17 -6.90; Al -1.50 -4.17 6.90; Al -1.50 -4.17 -6.90; Ir 0.00 3.38 -7.82; Ir 0.00 3.38 7.83; Ir 2.99 3.38 -7.83; Ir 2.99 3.39 7.83; Ir -3.00 3.38 -7.83; Ir -3.00 3.39 7.83; Al 1.49 1.50 -8.82; Al 1.49 1.50 8.82; Al -1.50 1.50 -8.82; Al -1.50 1.50 8.82; Al 4.49 -1.37 7.83; Al 4.49 -1.37 -7.83; Al 4.49 -4.17 6.89; Al 4.49 -4.17 -6.89; Ir 0.00 -3.24 8.77; Ir 0.00 -3.24 -8.77; Ir 0.00 -0.47 9.73; Ir 0.00 -0.47 -9.73; Ir 2.99 -3.24 8.76; Ir 2.99 -3.24 -8.76; Ir -3.00 -3.24 8.76; Ir -3.00 -3.24 -8.76; Al 4.49 1.50 8.82; Al 4.49 1.50 -8.82; Ir 2.99 -0.47 9.73; Ir 2.99 -0.47 -9.73; Ir -3.00 -0.47 9.73; Ir -3.00 -0.47 -9.73; Al 1.49 4.32 -9.73; Al 1.49 4.32 9.73; Al -1.50 4.32 9.73; Al -1.50 4.32 -9.73; Ir 0.00 2.40 10.72; Ir 0.00 2.40 -10.72; Al 1.49 -2.35 -10.85; Al 1.49 -2.35 10.85; Al -1.50 -2.35 -10.85; Al -1.50 -2.35 10.85; Ir 2.99 2.40 10.72; Ir 2.99 2.40 -10.72; Ir -3.00 2.40 10.72; Ir -3.00 2.40 -10.72; Al 4.49 4.32 9.73; Al 4.49 4.32 -9.73; Al 1.49 0.50 11.51; Al -1.50 0.50 11.51; Al 1.49 0.50 -11.51; Al -1.50 0.50 -11.51; Al 4.49 -2.35 -10.85; Al 4.49 -2.35 10.85; Ir 0.00 -4.28 -11.52; Ir 0.00 -4.28 11.52; Al 4.49 0.50 11.51; Al 4.49 0.50 -11.51; Ir 2.99 -4.28 -11.52; Ir 2.99 -4.28 11.52; Ir -3.00 -4.28 -11.52; Ir -3.00 -4.28 11.52; Ir 0.00 -1.25 12.81; Ir 2.99 -1.25 12.81; Ir -3.00 -1.25 12.81; Al 1.49 3.32 12.81; Al -1.50 3.32 12.81; Al 4.49 3.32 12.81"}, "run_times": ["relaxations with the learned potential PET-MAD, which propose the guest's sites, 3 runs (128 to 156 atoms): 42 to 131 s each on 16 vCPUs (AMD EPYC, Intel Xeon).", "r²SCAN relaxation, 9 runs (128 to 156 atoms): 139 to 1,412 s each on 8 vCPUs (AMD EPYC, Intel Xeon).", "r²SCAN single point, with a search for lower electronic states, in the DFT code, 3 runs (128 to 156 atoms): 34 to 68 s each on one H200.", "r²SCAN single point, with a search for lower electronic states, in the DFT code, 3 runs (128 to 156 atoms): 260 to 958 s each on 16 vCPUs (AMD EPYC, Intel Xeon).", "PBEsol stresses of the perfect crystal, for its lattice, in the DFT code (2 atoms): 8 s on 16 vCPUs (AMD EPYC).", "PBEsol single point, with a search for lower electronic states, in the DFT code, 2 runs (128 to 156 atoms): 248 to 258 s each on 16 vCPUs (AMD EPYC, Intel Xeon).", "PBEsol single point, with a search for lower electronic states, in the DFT code (128 atoms): 16 s on one H200.", "RPBE stresses of the perfect crystal, for its lattice, in the DFT code (2 atoms): 8 s on 16 vCPUs (AMD EPYC).", "RPBE single point, with a search for lower electronic states, in the DFT code, 2 runs (128 to 156 atoms): 203 to 288 s each on 16 vCPUs (AMD EPYC, Intel Xeon).", "RPBE single point, with a search for lower electronic states, in the DFT code, 2 runs (128 to 156 atoms): 29 s each on one H200.", "r²SCAN single point, with a search for lower electronic states, in the DFT code, in which at least one calculation stopped for want of memory, 3 runs (156 atoms): 1,072 to 2,146 s each on 16 vCPUs (AMD EPYC, Intel Xeon).", "r²SCAN single point, with a search for lower electronic states, in the DFT code, 3 runs (156 atoms): 569 to 1,253 s each on 32 vCPUs (AMD EPYC).", "r²SCAN relaxation, 3 runs (156 atoms): 204 to 648 s each on 16 vCPUs (AMD EPYC, Intel Xeon).", "r²SCAN single point, with a search for lower electronic states, in the DFT code, 3 runs (156 atoms): 36 to 66 s each on one H100.", "PBEsol single point, with a search for lower electronic states, in the DFT code, 3 runs (156 atoms): 28 to 29 s each on one H100.", "RPBE single point, with a search for lower electronic states, in the DFT code, 2 runs (156 atoms): 22 to 26 s each on one H100.", "r²SCAN relaxation, 4 runs (156 atoms): 17 to 19 s each on one H100."]}